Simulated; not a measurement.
{"formula": "CaO", "space_group": "Fm-3m", "property": "the bulk modulus, at the volume where the RPA's energy is least", "method": {"name": "the RPA on the bulk modulus, starting from the crystal as relaxed in r²SCAN", "program": "VASP 6.6.1; our DFT code", "by_quantity": ["bulk modulus: RPA"], "in_general": "Exact exchange plus correlation in the random-phase approximation (RPA), on r²SCAN's orbitals, at five volumes, without vibrations. The ground state's own method gives the curve's shape. Against measurements listed by Goldzak et al. (2022) and Levämäki et al. (2014), it missed on average by 2% for seven simple insulators, 4% for ten nonmagnetic transition metals and 7% for five soft metals. r²SCAN missed by 3, 8 and 6%. VASP gives the exchange and correlation energies, or our DFT code for a soft metal, and in a check the other repeats them. Our own scripts choose the cells, combine and extrapolate the runs, and fit the curve.", "caveats": ["The error is judged from the energies' scatter and their changes with the settings, and from the error of the volume, on which a modulus depends steeply. It leaves out the RPA's own error."]}, "notes": ["VASP calculated the energy by the RPA, with exact exchange, on r²SCAN's orbitals, at 11.28, 12.47, 13.78, 15.23 and 16.83 Å³ per atom.", "The error is judged from the energies' scatter and their changes with the settings, and from the error of the volume, on which a modulus depends steeply. It leaves out the RPA's own error. The calculations went as far as 125 k-points."], "values": {"bulk_modulus_by_the_RPA_in_GPa": 117}, "structure": {"cell": {"a": 4.795}, "sites": [["Ca", "4a", 0, 0, 0], ["O", "4b", 0.5, 0.5, 0.5]], "relaxed_in": "r²SCAN", "starting_structure": "a measured one from the Crystallography Open Database"}, "notes_on_the_results": {"notes": ["Bulk modulus by the RPA: 117 ± 5 GPa, at zero pressure and without vibrations. That is at 13.87 Å³ per atom, where its energy is least.", "From the same cells r²SCAN gives 117 GPa, at its own 13.78 Å³ per atom.", "At those volumes the RPA's energy lies 255, 64, 0, 42 and 163 meV per atom above the lowest of them, and r²SCAN's figures are 235, 54, 0, 47 and 172.", "r²SCAN's curve is scaled and tilted to fit the RPA's energies, which scatter about it by 1.0 meV per atom. The symmetry is kept, so nothing here tests whether the crystal is stable."], "on_the_method": {"uncertainty_of_the_calculation": {"bulk modulus": "5 GPa"}}}, "run_times": {"this_calculation": ["Our DFT code, r²SCAN relaxation in a fixed cell, 5 runs (2 atoms, 11×11×11 k-mesh, 1 step): 1 to 4 s each on 4 vCPUs (Intel Xeon), summing to 10 s."]}}